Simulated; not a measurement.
{"formula": "SrAg4Sb2", "space_group": "R-3m", "property": "vacancy", "of": {"defect": "Ag vacancy", "site": ["Ag", "6c", 0, 0, 0.1431], "charge": 0}, "method": {"name": "r²SCAN supercell, relaxed in a fixed cell", "program": "dft", "known_error": "In 25 pure metals the vacancy's energy was 0.3 eV from the measured one on average and up to 1.1 eV off; no alloy or metallic compound was checked, and of magnetic compounds only two oxides, whose O vacancies were 0.3 and 0.9 eV too high."}, "notes": ["It is in a supercell of 56 atoms that repeats every 9.5 Å.", "An element's sites are numbered in the order in which the structure lists them.", "The values leave out spin–orbit coupling."], "caution": "Some of these results are doubtful; see the notes after them.", "values": {"formation_energy_with_its_atom_put_in_its_element_eV": 0.09, "the_same_with_no_atom_moved_eV": 0.21, "element_as": "fcc Ag (space group Fm-3m)", "change_of_net_moment_muB": 0.0}, "structure": {"cell": {"a": 4.747, "c": 25.348}, "sites": [["Sr", "3a", 0, 0, 0], ["Ag", "6c", 0, 0, 0.1431], ["Ag", "6c", 0, 0, 0.4359], ["Sb", "6c", 0, 0, 0.2548]], "relaxed_in": "r²SCAN", "starting_structure": "a measured one from the Crystallography Open Database"}, "ground_state": {"method": "r²SCAN", "program": "dft", "energy_above_hull_meV_per_atom": 14, "magnetic_order": "none"}, "notes_on_the_results": {"notes": ["Of the sites that DFT relaxed, the cheapest is Ag1.", "Relaxing moves the nearest atoms: 4 Sb by 0.02 to 0.16 Å inwards; 6 Ag by 0.10 Å inwards on average.", "A learned potential (PET-OMat) gave DFT its first guesses, and found no other low minimum by pushing the atoms around this vacancy. Also relaxed: Ag2, 0.08 eV higher (its largest move is Ag's 0.34 Å).", "The crystal lies above a mixture that has elemental Ag, so Ag's chemical potential in it may be above the element's, which would raise the energy by as much."]}, "run_times": {"this_property": ["The learned potential PET-OMat, relaxations of a supercell with a vacancy (55 atoms, 2 defect positions): 63 s on 16 vCPUs (AMD EPYC).", "r²SCAN relaxation in a fixed cell, 4 runs (16 k-points): from 37 s (55 atoms, 4 steps) to 41 s (56 atoms, 5 steps) on 16 vCPUs (AMD EPYC), summing to 2.6 min.", "r²SCAN single point, 10 runs (55 atoms): from 20 s (16 k-points) to 98 s (108 k-points) on 16 vCPUs (AMD EPYC), summing to 8.1 min.", "r²SCAN single point, 2 runs (7 atoms): 7 s (128 k-points) and 22 s (864 k-points) on 4 vCPUs (AMD EPYC).", "Together these used 3.2 vCPU-hours.", "Its runs, timed or not, include those on the perfect crystal, but not any shared ones behind its element's energy."]}}